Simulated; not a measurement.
{"series": "A molecule breaks one of a surface atom's bonds (the etchant: HF; the proton's relay: none; the surface: β-Si₃N₄(0001) with 6.0 OH and 6.0 NH per nm²; the site: 1; the atom's end groups: (OH); the atom's bonds to the solid: 3; the kind of bond: one to the solid)", "what_changes": "the bond", "about": "These values are gathered from the members' own records, and the series may have further members that aren't given here. A pair of members is compared in the methods that have both. The methods disagree on it if two put it in opposite orders, each by more than any stated margin, and it's otherwise too close to tell if one is within that margin. Signs are counted likewise. A percentage is null where the mean size is within the margin. Agreement between methods doesn't show that they're right.", "quantities": [{"quantity": "the barrier from the lowest earlier minimum on the surface to the saddle, in eV", "methods_and_checks": ["Plane-wave PAW DFT on slabs in VASP 6.6.1, with no zero-point terms. A learned potential proposed the structures, r²SCAN+rVV10 converged them, and any other method is a single point on those. Where 17 saddles from the same search were set against experiments, mostly for small molecules on silicon and metals, r²SCAN+rVV10's energy from the gas was off by 0.38 eV on average (70% of their mean size), and too low in 16. Against seven measured activation energies of eliminations from silanes, halodisilanes and germanes in the gas, r²SCAN+rVV10 with zero-point terms was off by 0.18 eV on average (8%), and missed our mark on the changes between like reactions (0.28 eV off, or about 100% of their mean size). On those molecules ωB97M-V (7%) and CCSD(T) (5%) met our marks. The highest step of one atom's removal didn't predict the measured activation energies of eight whole etches of Si and SiO₂, and missed our mark. Three of those, all by halogens or their atoms, had a stage for which no path to a stable product was found, and the other five were off by 0.8 eV on average (about 80%). These checks, and any counts of repeated searches, are from calculations in our DFT code, another code. The quickest 26 of 28 steps that were searched afresh in both codes had the same sort of outcome, though in one a search found only a part of the path. Their r²SCAN+rVV10 barriers and other energies differed by a mean 0.018 eV (under 2%), and by at most 0.05 eV but for two reaction energies (0.13 and 0.28 eV), whose searches probably found different products. The other 2 weren't compared. RPBE has no dispersion term, so can put a state that dispersion binds, as it does a large adsorbed molecule, far too high. The methods' agreement is therefore also counted without it. A value “on a cluster” is a hybrid's on the slab, corrected to the named method on a cluster that is cut from it, and so isn't independent of that hybrid's."], "members": [{"member": "to *N (a back bond)", "note": "Its own record lists a doubt.", "r²SCAN+rVV10": 1.22, "CCSD(T) on a cluster": 1.36, "HSE06-D3(BJ)": 1.31, "rev-vdW-DF2": 1.17, "RPBE": 1.35, "ωB97M-V on a cluster": 1.28}, {"member": "to *NH (a back bond)", "note": "Its own record lists a doubt. The bond may stay as a dative one, so this is an addition across it.", "r²SCAN+rVV10": 1.07, "CCSD(T) on a cluster": 1.23, "HSE06-D3(BJ)": 1.22, "rev-vdW-DF2": 1.06, "RPBE": 1.39, "ωB97M-V on a cluster": 1.14}], "agreement": {"margin": 0.03, "all methods but CCSD(T) on a cluster and RPBE and ωB97M-V on a cluster": {"on_each_member's_sign": {"agree": 2, "disagree": 0}, "on_each_pair's_order": {"agree": 1, "disagree": 0}}, "all methods": {"on_each_member's_sign": {"agree": 2, "disagree": 0}, "on_each_pair's_order": {"agree": 0, "disagree": 1}}, "HSE06-D3(BJ) against r²SCAN+rVV10": {"on_each_member's_sign": {"agree": 2, "disagree": 0}, "on_each_pair's_order": {"agree": 1, "disagree": 0}, "mean_difference": 0.12, "mean_absolute_difference_as_percent_of_the_mean_size": 10.5, "mean_absolute_difference_in_changes_between_members_as_percent_of_their_mean_size": 40.0}, "rev-vdW-DF2 against r²SCAN+rVV10": {"on_each_member's_sign": {"agree": 2, "disagree": 0}, "on_each_pair's_order": {"agree": 1, "disagree": 0}, "mean_difference": -0.03, "mean_absolute_difference_as_percent_of_the_mean_size": 2.6, "mean_absolute_difference_in_changes_between_members_as_percent_of_their_mean_size": 26.7}, "CCSD(T) on a cluster against r²SCAN+rVV10": {"on_each_member's_sign": {"agree": 2, "disagree": 0}, "on_each_pair's_order": {"agree": 1, "disagree": 0}, "mean_difference": 0.15, "mean_absolute_difference_as_percent_of_the_mean_size": 13.1, "mean_absolute_difference_in_changes_between_members_as_percent_of_their_mean_size": 13.3}, "RPBE against r²SCAN+rVV10": {"on_each_member's_sign": {"agree": 2, "disagree": 0}, "on_each_pair's_order": {"agree": 0, "disagree": 1}, "mean_difference": 0.225, "mean_absolute_difference_as_percent_of_the_mean_size": 19.7, "mean_absolute_difference_in_changes_between_members_as_percent_of_their_mean_size": 126.7}, "ωB97M-V on a cluster against r²SCAN+rVV10": {"on_each_member's_sign": {"agree": 2, "disagree": 0}, "on_each_pair's_order": {"agree": 1, "disagree": 0}, "mean_difference": 0.065, "mean_absolute_difference_as_percent_of_the_mean_size": 5.7, "mean_absolute_difference_in_changes_between_members_as_percent_of_their_mean_size": 6.7}}}, {"quantity": "the largest rise on the whole way from the reactants to the products, any desorption included, in eV", "methods_and_checks": ["Plane-wave PAW DFT on slabs in VASP 6.6.1, with no zero-point terms. A learned potential proposed the structures, r²SCAN+rVV10 converged them, and any other method is a single point on those. Where 17 saddles from the same search were set against experiments, mostly for small molecules on silicon and metals, r²SCAN+rVV10's energy from the gas was off by 0.38 eV on average (70% of their mean size), and too low in 16. Against seven measured activation energies of eliminations from silanes, halodisilanes and germanes in the gas, r²SCAN+rVV10 with zero-point terms was off by 0.18 eV on average (8%), and missed our mark on the changes between like reactions (0.28 eV off, or about 100% of their mean size). On those molecules ωB97M-V (7%) and CCSD(T) (5%) met our marks. The highest step of one atom's removal didn't predict the measured activation energies of eight whole etches of Si and SiO₂, and missed our mark. Three of those, all by halogens or their atoms, had a stage for which no path to a stable product was found, and the other five were off by 0.8 eV on average (about 80%). These checks, and any counts of repeated searches, are from calculations in our DFT code, another code. The quickest 26 of 28 steps that were searched afresh in both codes had the same sort of outcome, though in one a search found only a part of the path. Their r²SCAN+rVV10 barriers and other energies differed by a mean 0.018 eV (under 2%), and by at most 0.05 eV but for two reaction energies (0.13 and 0.28 eV), whose searches probably found different products. The other 2 weren't compared. RPBE has no dispersion term, so can put a state that dispersion binds, as it does a large adsorbed molecule, far too high. The methods' agreement is therefore also counted without it. A value “on a cluster” is a hybrid's on the slab, corrected to the named method on a cluster that is cut from it, and so isn't independent of that hybrid's."], "members": [{"member": "to *N (a back bond)", "note": "Its own record lists a doubt.", "r²SCAN+rVV10": 1.22, "CCSD(T) on a cluster": 1.36, "HSE06-D3(BJ)": 1.31, "rev-vdW-DF2": 1.17, "RPBE": 1.35, "ωB97M-V on a cluster": 1.28}, {"member": "to *NH (a back bond)", "note": "Its own record lists a doubt. The bond may stay as a dative one, so this is an addition across it.", "r²SCAN+rVV10": 1.07, "CCSD(T) on a cluster": 1.23, "HSE06-D3(BJ)": 1.22, "rev-vdW-DF2": 1.06, "RPBE": 1.39, "ωB97M-V on a cluster": 1.14}], "agreement": {"margin": 0.03, "all methods but CCSD(T) on a cluster and RPBE and ωB97M-V on a cluster": {"on_each_member's_sign": {"agree": 2, "disagree": 0}, "on_each_pair's_order": {"agree": 1, "disagree": 0}}, "all methods": {"on_each_member's_sign": {"agree": 2, "disagree": 0}, "on_each_pair's_order": {"agree": 0, "disagree": 1}}, "HSE06-D3(BJ) against r²SCAN+rVV10": {"on_each_member's_sign": {"agree": 2, "disagree": 0}, "on_each_pair's_order": {"agree": 1, "disagree": 0}, "mean_difference": 0.12, "mean_absolute_difference_as_percent_of_the_mean_size": 10.5, "mean_absolute_difference_in_changes_between_members_as_percent_of_their_mean_size": 40.0}, "rev-vdW-DF2 against r²SCAN+rVV10": {"on_each_member's_sign": {"agree": 2, "disagree": 0}, "on_each_pair's_order": {"agree": 1, "disagree": 0}, "mean_difference": -0.03, "mean_absolute_difference_as_percent_of_the_mean_size": 2.6, "mean_absolute_difference_in_changes_between_members_as_percent_of_their_mean_size": 26.7}, "CCSD(T) on a cluster against r²SCAN+rVV10": {"on_each_member's_sign": {"agree": 2, "disagree": 0}, "on_each_pair's_order": {"agree": 1, "disagree": 0}, "mean_difference": 0.15, "mean_absolute_difference_as_percent_of_the_mean_size": 13.1, "mean_absolute_difference_in_changes_between_members_as_percent_of_their_mean_size": 13.3}, "RPBE against r²SCAN+rVV10": {"on_each_member's_sign": {"agree": 2, "disagree": 0}, "on_each_pair's_order": {"agree": 0, "disagree": 1}, "mean_difference": 0.225, "mean_absolute_difference_as_percent_of_the_mean_size": 19.7, "mean_absolute_difference_in_changes_between_members_as_percent_of_their_mean_size": 126.7}, "ωB97M-V on a cluster against r²SCAN+rVV10": {"on_each_member's_sign": {"agree": 2, "disagree": 0}, "on_each_pair's_order": {"agree": 1, "disagree": 0}, "mean_difference": 0.065, "mean_absolute_difference_as_percent_of_the_mean_size": 5.7, "mean_absolute_difference_in_changes_between_members_as_percent_of_their_mean_size": 6.7}}}, {"quantity": "the saddle's energy from the gas, in eV", "methods_and_checks": ["Plane-wave PAW DFT on slabs in VASP 6.6.1, with no zero-point terms. A learned potential proposed the structures, r²SCAN+rVV10 converged them, and any other method is a single point on those. Where 17 saddles from the same search were set against experiments, mostly for small molecules on silicon and metals, r²SCAN+rVV10's energy from the gas was off by 0.38 eV on average (70% of their mean size), and too low in 16. Against seven measured activation energies of eliminations from silanes, halodisilanes and germanes in the gas, r²SCAN+rVV10 with zero-point terms was off by 0.18 eV on average (8%), and missed our mark on the changes between like reactions (0.28 eV off, or about 100% of their mean size). On those molecules ωB97M-V (7%) and CCSD(T) (5%) met our marks. The highest step of one atom's removal didn't predict the measured activation energies of eight whole etches of Si and SiO₂, and missed our mark. Three of those, all by halogens or their atoms, had a stage for which no path to a stable product was found, and the other five were off by 0.8 eV on average (about 80%). These checks, and any counts of repeated searches, are from calculations in our DFT code, another code. The quickest 26 of 28 steps that were searched afresh in both codes had the same sort of outcome, though in one a search found only a part of the path. Their r²SCAN+rVV10 barriers and other energies differed by a mean 0.018 eV (under 2%), and by at most 0.05 eV but for two reaction energies (0.13 and 0.28 eV), whose searches probably found different products. The other 2 weren't compared. RPBE has no dispersion term, so can put a state that dispersion binds, as it does a large adsorbed molecule, far too high. The methods' agreement is therefore also counted without it. A value “on a cluster” is a hybrid's on the slab, corrected to the named method on a cluster that is cut from it, and so isn't independent of that hybrid's."], "members": [{"member": "to *N (a back bond)", "note": "Its own record lists a doubt.", "r²SCAN+rVV10": 0.67, "CCSD(T) on a cluster": 0.94, "HSE06-D3(BJ)": 0.84, "rev-vdW-DF2": 0.69, "RPBE": 1.12, "ωB97M-V on a cluster": 0.82}, {"member": "to *NH (a back bond)", "note": "Its own record lists a doubt. The bond may stay as a dative one, so this is an addition across it.", "r²SCAN+rVV10": 0.48, "CCSD(T) on a cluster": 0.77, "HSE06-D3(BJ)": 0.69, "rev-vdW-DF2": 0.53, "RPBE": 1.12, "ωB97M-V on a cluster": 0.64}], "agreement": {"margin": 0.03, "all methods but CCSD(T) on a cluster and RPBE and ωB97M-V on a cluster": {"on_each_member's_sign": {"agree": 2, "disagree": 0}, "on_each_pair's_order": {"agree": 1, "disagree": 0}}, "all methods": {"on_each_member's_sign": {"agree": 2, "disagree": 0}, "on_each_pair's_order": {"agree": 0, "disagree": 0, "too_close_to_tell": 1}}, "HSE06-D3(BJ) against r²SCAN+rVV10": {"on_each_member's_sign": {"agree": 2, "disagree": 0}, "on_each_pair's_order": {"agree": 1, "disagree": 0}, "mean_difference": 0.19, "mean_absolute_difference_as_percent_of_the_mean_size": 33.0, "mean_absolute_difference_in_changes_between_members_as_percent_of_their_mean_size": 21.1}, "rev-vdW-DF2 against r²SCAN+rVV10": {"on_each_member's_sign": {"agree": 2, "disagree": 0}, "on_each_pair's_order": {"agree": 1, "disagree": 0}, "mean_difference": 0.035, "mean_absolute_difference_as_percent_of_the_mean_size": 6.1, "mean_absolute_difference_in_changes_between_members_as_percent_of_their_mean_size": 15.8}, "CCSD(T) on a cluster against r²SCAN+rVV10": {"on_each_member's_sign": {"agree": 2, "disagree": 0}, "on_each_pair's_order": {"agree": 1, "disagree": 0}, "mean_difference": 0.28, "mean_absolute_difference_as_percent_of_the_mean_size": 48.7, "mean_absolute_difference_in_changes_between_members_as_percent_of_their_mean_size": 10.5}, "RPBE against r²SCAN+rVV10": {"on_each_member's_sign": {"agree": 2, "disagree": 0}, "on_each_pair's_order": {"agree": 0, "disagree": 0, "too_close_to_tell": 1}, "mean_difference": 0.545, "mean_absolute_difference_as_percent_of_the_mean_size": 94.8, "mean_absolute_difference_in_changes_between_members_as_percent_of_their_mean_size": 100.0}, "ωB97M-V on a cluster against r²SCAN+rVV10": {"on_each_member's_sign": {"agree": 2, "disagree": 0}, "on_each_pair's_order": {"agree": 1, "disagree": 0}, "mean_difference": 0.155, "mean_absolute_difference_as_percent_of_the_mean_size": 27.0, "mean_absolute_difference_in_changes_between_members_as_percent_of_their_mean_size": 5.3}}}, {"quantity": "the adsorption energy, in eV", "methods_and_checks": ["Plane-wave PAW DFT on slabs in VASP 6.6.1, with no zero-point terms. A learned potential proposed the structures, r²SCAN+rVV10 converged them, and any other method is a single point on those. Where 17 saddles from the same search were set against experiments, mostly for small molecules on silicon and metals, r²SCAN+rVV10's energy from the gas was off by 0.38 eV on average (70% of their mean size), and too low in 16. Against seven measured activation energies of eliminations from silanes, halodisilanes and germanes in the gas, r²SCAN+rVV10 with zero-point terms was off by 0.18 eV on average (8%), and missed our mark on the changes between like reactions (0.28 eV off, or about 100% of their mean size). On those molecules ωB97M-V (7%) and CCSD(T) (5%) met our marks. The highest step of one atom's removal didn't predict the measured activation energies of eight whole etches of Si and SiO₂, and missed our mark. Three of those, all by halogens or their atoms, had a stage for which no path to a stable product was found, and the other five were off by 0.8 eV on average (about 80%). These checks, and any counts of repeated searches, are from calculations in our DFT code, another code. The quickest 26 of 28 steps that were searched afresh in both codes had the same sort of outcome, though in one a search found only a part of the path. Their r²SCAN+rVV10 barriers and other energies differed by a mean 0.018 eV (under 2%), and by at most 0.05 eV but for two reaction energies (0.13 and 0.28 eV), whose searches probably found different products. The other 2 weren't compared. RPBE has no dispersion term, so can put a state that dispersion binds, as it does a large adsorbed molecule, far too high. The methods' agreement is therefore also counted without it. A value “on a cluster” is a hybrid's on the slab, corrected to the named method on a cluster that is cut from it, and so isn't independent of that hybrid's."], "members": [{"member": "to *N (a back bond)", "note": "Its own record lists a doubt.", "r²SCAN+rVV10": -0.55, "CCSD(T) on a cluster": -0.42, "HSE06-D3(BJ)": -0.47, "rev-vdW-DF2": -0.48, "RPBE": -0.23, "ωB97M-V on a cluster": -0.46}, {"member": "to *NH (a back bond)", "note": "Its own record lists a doubt. The bond may stay as a dative one, so this is an addition across it.", "r²SCAN+rVV10": -0.59, "CCSD(T) on a cluster": -0.46, "HSE06-D3(BJ)": -0.52, "rev-vdW-DF2": -0.54, "RPBE": -0.27, "ωB97M-V on a cluster": -0.5}], "agreement": {"margin": 0.03, "all methods but CCSD(T) on a cluster and RPBE and ωB97M-V on a cluster": {"on_each_member's_sign": {"agree": 2, "disagree": 0}, "on_each_pair's_order": {"agree": 1, "disagree": 0}}, "all methods": {"on_each_member's_sign": {"agree": 2, "disagree": 0}, "on_each_pair's_order": {"agree": 1, "disagree": 0}}, "HSE06-D3(BJ) against r²SCAN+rVV10": {"on_each_member's_sign": {"agree": 2, "disagree": 0}, "on_each_pair's_order": {"agree": 1, "disagree": 0}, "mean_difference": 0.075, "mean_absolute_difference_as_percent_of_the_mean_size": 13.2, "mean_absolute_difference_in_changes_between_members_as_percent_of_their_mean_size": 25.0}, "rev-vdW-DF2 against r²SCAN+rVV10": {"on_each_member's_sign": {"agree": 2, "disagree": 0}, "on_each_pair's_order": {"agree": 1, "disagree": 0}, "mean_difference": 0.06, "mean_absolute_difference_as_percent_of_the_mean_size": 10.5, "mean_absolute_difference_in_changes_between_members_as_percent_of_their_mean_size": 50.0}, "CCSD(T) on a cluster against r²SCAN+rVV10": {"on_each_member's_sign": {"agree": 2, "disagree": 0}, "on_each_pair's_order": {"agree": 1, "disagree": 0}, "mean_difference": 0.13, "mean_absolute_difference_as_percent_of_the_mean_size": 22.8, "mean_absolute_difference_in_changes_between_members_as_percent_of_their_mean_size": 0.0}, "RPBE against r²SCAN+rVV10": {"on_each_member's_sign": {"agree": 2, "disagree": 0}, "on_each_pair's_order": {"agree": 1, "disagree": 0}, "mean_difference": 0.32, "mean_absolute_difference_as_percent_of_the_mean_size": 56.1, "mean_absolute_difference_in_changes_between_members_as_percent_of_their_mean_size": 0.0}, "ωB97M-V on a cluster against r²SCAN+rVV10": {"on_each_member's_sign": {"agree": 2, "disagree": 0}, "on_each_pair's_order": {"agree": 1, "disagree": 0}, "mean_difference": 0.09, "mean_absolute_difference_as_percent_of_the_mean_size": 15.8, "mean_absolute_difference_in_changes_between_members_as_percent_of_their_mean_size": 0.0}}}, {"quantity": "the reaction energy, in eV", "methods_and_checks": ["Plane-wave PAW DFT on slabs in VASP 6.6.1, with no zero-point terms. A learned potential proposed the structures, r²SCAN+rVV10 converged them, and any other method is a single point on those. Where 17 saddles from the same search were set against experiments, mostly for small molecules on silicon and metals, r²SCAN+rVV10's energy from the gas was off by 0.38 eV on average (70% of their mean size), and too low in 16. Against seven measured activation energies of eliminations from silanes, halodisilanes and germanes in the gas, r²SCAN+rVV10 with zero-point terms was off by 0.18 eV on average (8%), and missed our mark on the changes between like reactions (0.28 eV off, or about 100% of their mean size). On those molecules ωB97M-V (7%) and CCSD(T) (5%) met our marks. The highest step of one atom's removal didn't predict the measured activation energies of eight whole etches of Si and SiO₂, and missed our mark. Three of those, all by halogens or their atoms, had a stage for which no path to a stable product was found, and the other five were off by 0.8 eV on average (about 80%). These checks, and any counts of repeated searches, are from calculations in our DFT code, another code. The quickest 26 of 28 steps that were searched afresh in both codes had the same sort of outcome, though in one a search found only a part of the path. Their r²SCAN+rVV10 barriers and other energies differed by a mean 0.018 eV (under 2%), and by at most 0.05 eV but for two reaction energies (0.13 and 0.28 eV), whose searches probably found different products. The other 2 weren't compared. RPBE has no dispersion term, so can put a state that dispersion binds, as it does a large adsorbed molecule, far too high. The methods' agreement is therefore also counted without it. A value “on a cluster” is a hybrid's on the slab, corrected to the named method on a cluster that is cut from it, and so isn't independent of that hybrid's."], "members": [{"member": "to *N (a back bond)", "note": "Its own record lists a doubt. It's to the lowest product found, which is at another bond or site than the path. The path's own is -0.15 eV in r²SCAN+rVV10.", "r²SCAN+rVV10": -0.35, "HSE06-D3(BJ)": -0.16, "rev-vdW-DF2": -0.19, "RPBE": 0.01}, {"member": "to *NH (a back bond)", "note": "Its own record lists a doubt. The bond may stay as a dative one, so this is an addition across it. It's to the lowest product found. The path's own is +0.31 eV in r²SCAN+rVV10. ", "r²SCAN+rVV10": 0.22, "HSE06-D3(BJ)": 0.41, "rev-vdW-DF2": 0.3, "RPBE": 0.84}], "agreement": {"margin": 0.03, "all methods but RPBE": {"on_each_member's_sign": {"agree": 2, "disagree": 0}, "on_each_pair's_order": {"agree": 1, "disagree": 0}}, "all methods": {"on_each_member's_sign": {"agree": 1, "disagree": 0, "too_close_to_tell": 1}, "on_each_pair's_order": {"agree": 1, "disagree": 0}}, "HSE06-D3(BJ) against r²SCAN+rVV10": {"on_each_member's_sign": {"agree": 2, "disagree": 0}, "on_each_pair's_order": {"agree": 1, "disagree": 0}, "mean_difference": 0.19, "mean_absolute_difference_as_percent_of_the_mean_size": 66.7, "mean_absolute_difference_in_changes_between_members_as_percent_of_their_mean_size": 0.0}, "rev-vdW-DF2 against r²SCAN+rVV10": {"on_each_member's_sign": {"agree": 2, "disagree": 0}, "on_each_pair's_order": {"agree": 1, "disagree": 0}, "mean_difference": 0.12, "mean_absolute_difference_as_percent_of_the_mean_size": 42.1, "mean_absolute_difference_in_changes_between_members_as_percent_of_their_mean_size": 14.0}, "RPBE against r²SCAN+rVV10": {"on_each_member's_sign": {"agree": 1, "disagree": 0, "too_close_to_tell": 1}, "on_each_pair's_order": {"agree": 1, "disagree": 0}, "mean_difference": 0.49, "mean_absolute_difference_as_percent_of_the_mean_size": 171.9, "mean_absolute_difference_in_changes_between_members_as_percent_of_their_mean_size": 45.6}}}]}